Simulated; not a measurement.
{"formula": "BaBi2O4", "space_group": "C2/m", "property": "point defect", "of": {"defect": "Cl on O's site", "site": ["O", "4i", 0.3367, 0, 0.5785]}, "method": {"name": "r²SCAN+rVV10 supercell at one k-point, searched from several starting structures in PBEsol, relaxed in VASP, given its energies by single points in our DFT code, corrected for its size, and set against HSE06's band edges", "program": "VASP 6.6.1 for the supercells' structures, with our DFT code for their energies, our DFT code for the band edges and the permittivity, and pydefect 0.10.1 for the correction", "known_error": "Twenty donors' levels were 0.15 eV from measured ones on average, but the seven deeper than 0.1 eV were 0.4 off and the worst 1.4; formation energies were 0.5 eV off for Schottky and Frenkel pairs, nearly all in halides, and a like calculation of neutral oxygen vacancies was 0.8 eV off. All those tests but the oxygen vacancies' had VASP's energies for the supercells, and not our DFT code's. The cells weren't relaxed again in our DFT code, which would usually change the energies only slightly."}, "notes": ["Only the nearest neighbours are listed, so longer bonds may be left out. In such a compound of Bi, HSE06's gap may be too wide as well as too narrow, and the levels' depths err with it. The edges' error also passes into the formation energies of charged states, and of those with a shallow or localised carrier.", "The remaining notes are on the crystal's structure and ground state.", "Without spin–orbit coupling, a wide gap in r²SCAN+rVV10 of an oxide of Bi is typically within about 10% of the measured edge of absorption.", "With spin–orbit coupling a gap in r²SCAN+rVV10 is usually too narrow, so it needn't be nearer the real one than the gap without."], "caution": "Some of these results are doubtful; see the notes after them.", "values": {"host_band_gap_eV": 3.72, "stable_charges": [1, 0], "further_charges_may_be_stable": true, "transition_levels": [{"charges": "+1/0", "above_valence_band_eV": 3.69, "below_conduction_band_eV": 0.02, "kind": "shallow donor"}], "formation_energy_with_fermi_level_at_valence_band_top_eV": {"+1": -0.96, "0": 2.73}, "formation_energy_with_fermi_level_in_mid_gap_eV": 0.9, "growth_for_these_energies": {"favours_the_defect": "most", "chemical_potentials_from_elements_at_0_K_eV": {"Cl": -2.86, "O": -2.24}, "in_equilibrium_with": ["elemental Bi", "solid Bi₂O₃ from the Materials Project", "solid BaBiO₂Cl from the Materials Project"]}}, "structure": {"cell": {"a": 19.614, "b": 4.425, "c": 6.076, "beta": 91.65}, "sites": [["Ba", "4i", 0.232, 0, 0.2672], ["Bi", "4i", 0.0993, 0, 0.8142], ["Bi", "4i", 0.4296, 0, 0.736], ["O", "4i", 0.0843, 0, 0.165], ["O", "4i", 0.2022, 0, 0.8403], ["O", "4i", 0.3367, 0, 0.5785], ["O", "4i", 0.4033, 0, 0.0739]], "relaxed_in": "r²SCAN+rVV10", "starting_structure": "a calculated one, made by putting other elements into a structure from the Materials Project or the Crystallography Open Database and relaxing it with the learned potential PET-OMat"}, "ground_state": {"method": "r²SCAN+rVV10", "program": "our DFT code", "energy_above_hull_meV_per_atom": 0, "magnetic_order": "none"}, "notes_on_the_results": {"notes": ["Charges from +1 to −1 were calculated, in a supercell of 56 atoms whose images lie 10.7 Å apart. There, at one mean-value k-point, away from Γ, VASP relaxed eleven defect structures with PBEsol, and then, with r²SCAN+rVV10, the best at each charge that the defect held. A relaxation stops, often at its first step in the second functional, once it is predicted to gain under 4 meV more in the first or 8 meV in the second, and that gain is counted. One that runs out of steps may have up to 50 meV left. The size correction (after Kumagai and Oba) uses a static permittivity of 9 to 38 by axis. Of three sites it is on the one that is lowest at a charge of +1, by 0.79 and 0.89 eV in PBEsol. Its other charges were started only there, and on another site its levels may differ. Of the four sites that O has, only three were calculated.", "Aligned by the mean electrostatic potential, HSE06's valence-band top lies 0.52 eV below r²SCAN+rVV10's, and its conduction-band bottom 0.19 eV above r²SCAN+rVV10's, whose gap is 3.02 eV with the supercell's settings. These values leave out spin–orbit coupling, which narrows the ground state's gap by 0.16 eV. Unless it is said below, a deep level stays put while those edges move, so its depth changes by that edge's shift.", "The formation energies and levels are from single points in our DFT code with r²SCAN+rVV10, at the same k-point, on the structures that VASP relaxed: the perfect cell's and the defect's at a charge of +1. The elements' energies are our DFT code's too, as the chemical potentials are. The structures, the spins, the orbitals that decide which states count and the band masses are VASP's. So are r²SCAN's own gap and band edges above.", "The level (+1/0) is shallow: no deeper state of its electron was found by a search that began in PBEsol, and a hydrogen-like model with a calculated band mass of 0.47 free-electron masses binds it by roughly 0.025 eV.", "At a charge of +1, it has 3 Bi at 2.68 to 3.23 Å, 3 Ba at 3.00 to 3.14 Å and 3 O at 3.08 to 3.27 Å, where O had 1 Bi at 2.03 Å, 3 Ba at 2.76 Å and 2 O at 3.10 to 3.44 Å, and lies 0.4 Å off the site.", "At a charge of −1 the extra electrons spread widely from each of the search's usual starting structures that settled in PBEsol, whose conduction band lies too low. So three distorted starting structures were relaxed again at a k-point where that band lies 0.36 eV higher. The lowest structure that kept those electrons localised gave no such state back at the usual k-point, with its atoms held. A DX centre isn't ruled out.", "Cl₂ and O₂ are taken as no richer than at 1000 K and 1 bar, and all else is at 0 K. With the Fermi level less than 0.96 eV above the valence-band top its energy is below zero, so it would form until it had pushed the Fermi level back. The supercell's shape and volume were held, and the strain around this Cl reaches its images, so the formation energies may be too high or too low.", "The remaining notes are on the crystal's structure and ground state.", "The crystal's relaxation moved far from the starting structure."]}, "run_times": {"this_property": ["Our DFT code, r²SCAN single point (14 atoms, 36 k-points): 8 s on 4 vCPUs (AMD EPYC 9R45).", "Our DFT code, r²SCAN single point (14 atoms, 144 k-points): 12 s on 16 vCPUs (AMD EPYC).", "Our DFT code, r²SCAN single point with band energies, 4 runs (14 atoms): from 13 s (100 k-points, bands at 4 k-points) to 29 s (36 k-points, bands at 90 k-points) on 4 vCPUs (Intel Xeon), summing to 86 s.", "Our DFT code, HSE06 single point with band energies (14 atoms, 25 k-points, bands at 6 k-points): 93 s on 16 vCPUs (AMD EPYC).", "Our DFT code, r²SCAN DFPT Γ-point phonons, permittivity and Born charges with their ground state (14 atoms, 36 k-points, further k-points of its own for the field's response): 1.7 min on 4 vCPUs (Intel Xeon 6975P-C).", "pydefect, finite-size charge corrections, 11 runs: 2 to 3 s each on 4 vCPUs (AMD EPYC), summing to 24 s.", "Our DFT code, r²SCAN+rVV10 single point, 2 runs (56 atoms, 1 k-point): 27 s and 54 s (charged cell) on 4 vCPUs (Intel Xeon).", "Our DFT code, r²SCAN+rVV10 single point with band energies (14 atoms, 100 k-points, bands at 4 k-points): 35 s on 4 vCPUs (Intel Xeon).", "Its runs, timed or not, include those on the perfect crystal, and any on an element, but not those behind its hull of competing phases."]}}